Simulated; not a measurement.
{"formula": "Tl2Np2O7", "space_group": "C2/m", "property": "electric field gradients and quadrupole couplings", "method": {"name": "r²SCAN+U (U = 1 eV on Np)", "program": "dft", "known_error": "In our tests on 74 crystals, none a known magnet or with a U, 83 quadrupole couplings lay typically 10% from the measured ones, but small ones can be far off, and in four salts with nearly degenerate d orbitals Fe's Mössbauer splittings were mostly 1.6 to 3 times too large."}, "notes": ["The gradients are for atoms at rest. Vzz is the tensor's principal value of largest size. A coupling is the size of eQVzz/h, for the isotope's tabulated quadrupole moment Q (Stone, IAEA, INDC(NDS)-0833, 2021). A site's number counts its element's sites in the structure's order.", "Spin–orbit coupling is left out, which can move the gradients at and beside Tl and Np. In our tests it moved some heavy elements' by next to nothing, and Bi's in Bi₂Se₃ by over half.", "We haven't compared a gradient at Tl with measurement, so the known error doesn't cover it.", "The gradients are those of the magnetic state, whose order, uneven filling of the orbitals or slight distortion can give a site a gradient or an asymmetry that the structure's symmetry forbids. Where it makes a site's atoms differ, the largest is given. An NQR line leaves out the hyperfine field of that order, which would split it.", "The remaining notes are on the crystal's structure and ground state.", "The ground state's moments on neptunium are the spins alone, without the orbital moments that spin–orbit coupling brings. The real moments on neptunium, and their order, may be quite different, or they may vanish.", "With spin–orbit coupling a gap in r²SCAN+U is usually too narrow, so it needn't be nearer the real one than the gap without.", "r²SCAN+U can choose the wrong magnetic order, or give one to a crystal that really has none."], "caution": "Some of these results are doubtful; see the notes after them.", "structure": {"cell": {"a": 14.175, "b": 4.359, "c": 6.78, "beta": 111.61}, "sites": [["Tl", "4i", 0.3891, 0, 0.5568], ["Np", "4i", 0.1492, 0, 0.9964], ["O", "2a", 0, 0, 0], ["O", "4i", 0.1006, 0, 0.7071], ["O", "4i", 0.2008, 0, 0.2903], ["O", "4i", 0.3097, 0, 0.0039]], "relaxed_in": "r²SCAN+U (U = 1 eV on Np)", "starting_structure": "a calculated one, made by putting other elements into a structure from the Materials Project or the Crystallography Open Database and relaxing it with the learned potential PET-OMat"}, "values": {"sites": {"Tl": {"Vzz_1e21_V_per_m2": -5.41, "asymmetry": 0.84}, "Np": {"Vzz_1e21_V_per_m2": null}, "O1": {"Vzz_1e21_V_per_m2": -4.79, "asymmetry": 0.25, "Vzz_axis": "at 89° to its shortest bond (to Np)", "isotope": "17O", "quadrupole_coupling_size_MHz": 2.96, "highest_NQR_line_MHz": 0.878}, "O2": {"Vzz_1e21_V_per_m2": 3.58, "asymmetry": 0.44, "Vzz_axis": "towards a neighbouring Np", "isotope": "17O", "quadrupole_coupling_size_MHz": 2.22, "highest_NQR_line_MHz": 0.642}, "O3": {"Vzz_1e21_V_per_m2": 3.5, "asymmetry": 0.07, "Vzz_axis": "towards a neighbouring Np", "isotope": "17O", "quadrupole_coupling_size_MHz": 2.17, "highest_NQR_line_MHz": 0.649}, "O4": {"Vzz_1e21_V_per_m2": -6.04, "asymmetry": 0.26, "Vzz_axis": "at 89° to its shortest bond (to Np)", "isotope": "17O", "quadrupole_coupling_size_MHz": 3.74, "highest_NQR_line_MHz": 1.11}}}, "ground_state": {"method": "r²SCAN+U", "program": "dft", "energy_above_hull_meV_per_atom": 28, "magnetic_order": "antiferromagnetic"}, "notes_on_the_results": {"notes": ["In 10²¹ V/m², Vzz comes out as +64.8 (asymmetry 0.43) at Np. That isn't given as a value, since the f shell may be partly filled, and this calculation can't be relied on for which of its orbitals are filled.", "By Löwdin's projections, O1's p orbital along the axis of Vzz holds 1.68 electrons, and the two across it 1.54 each on average; O2's p orbital along the axis of Vzz holds 1.44 electrons, and the two across it 1.57 each on average; O4's p orbital along the axis of Vzz holds 1.71 electrons, and the two across it 1.54 each on average. These counts move charge from anions to cations, so they compare only between sites with like neighbours, and to about 0.03 electron. In our tests an imbalance of under 0.2 electron followed the gradient poorly.", "Where the asymmetry is near 1, Vzz's sign and axis say little.", "The remaining notes are on the crystal's structure and ground state.", "The crystal lies 28 meV per atom above another structure of this formula, one built by analogy with a form of K₂Np₂O₇, in space group Imma.", "The electrons with a U may settle in several states, and this is the lowest that a search found in this cell."]}, "run_times": {"this_property": ["r²SCAN+U single point with electric field gradients (11 atoms, 225 k-points, spin-polarised): 48 s on 16 vCPUs (Intel Xeon).", "r²SCAN+U single point (11 atoms, 225 k-points, spin-polarised): 36 s on 16 vCPUs (AMD EPYC).", "Together these used 22 vCPU-minutes."]}}